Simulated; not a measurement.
{"what": "the O 1s XPS line, atom by atom", "series": ["the O 1s line in this stack, by the atom's bonds and depth, with typical atoms of the commonest and the most unlike bondings", "the O 1s line of O in each bonding at an interface, from that of the amorphous HfO₂ there, by the stack"], "stack": "HfO₂ on In-terminated InAs(001)", "model": "The clean cell has 227 atoms and is 12.2 × 12.2 Å in the plane. It repeats 16 Å of InAs and 12 Å of amorphous HfO₂, with no vacuum. The cell is a periodic stack of 16 Å of InAs(001), at its own r²SCAN lattice in the plane, and 12 Å of amorphous HfO₂, of about 9.9 g/cm³. The channel's two faces have 35 In–O and 2 In–H bonds. The film has just enough oxygen to close every shell. The learned potentials NEP89 and PET-MAD melted the film and cooled it over about 160 ps, with restraints that kept the faces' chosen bonds, the layers and a small dipole, and kept it from crystallising. It was chosen from several such quenches for a clean gap and a weak field in the channel, in r²SCAN. r²SCAN made and undid 24 defects in it, to let it settle, and relaxed its atoms and its period. A real interface has many local structures, and this is only one model.", "method": "XPS binding energies by ΔSCF in VASP 6.6.1, with plane waves to 420 eV and PAW potentials, in the screened hybrid HSE06, the meta-GGA r²SCAN and the GGA PBEsol, each self-consistent. A binding energy is the total energy with one core electron taken from one atom, less the ground state's, with the atoms held. The valence electrons relax about the hole. The hole is spherical and has no spin, and the other core electrons are frozen, so there are no multiplets, spin–orbit splittings, satellites or widths. The structures were relaxed beforehand in our DFT code's HSE06. The runs have the one k-point (¼, ¼, ¼). The electron leaves the cell, and the hole's periodic images are removed by this study's own solution of Komsa and Pasquarello's model, with the layers' calculated optical permittivities. That leaves a lone hole at its nearest interface, with the thick layer on each side going on for ever, and with any layer of under 8.5 Å between them as it is. No layer has free carriers. The PAW files are As_GW, H, Hf_sv_GW, In_d and O. VASP's warning from BRMIX comes once, as a charged cell's run starts from neutral atoms' densities, and is harmless there. Where mixing didn't settle, a run went on by direct minimisation, and any error from FEXCP is that first try's.", "known_errors": "Against measurements, this study's HSE06 values (r²SCAN's at metals) were off on average by 0.32 eV (28.4%) in 55 shifts of atoms at interfaces or defects (with the right sign in 50 of the 51 of 0.3 eV or more), 0.33 eV (12.1%) in 16 shifts between layers (with the right sign in 16 of the 16 of 0.3 eV or more) and 0.42 eV (42% of a typical shift of 1 eV) in 38 lines counted from another element's or from a metal's Fermi level. Our marks are 25% with nine right signs in ten for each of the first two groups, and 0.5 eV for the third. By those, the first misses. Without GeO₂'s values, whose miss led us to change Ge's PAW file, the first group was 0.29 eV (26.6%) off, and the first misses. 49 more measured values have no calculated one. A measured peak's assignment to a bonding is itself often inferred, and some were measured on another shell, as Ga's and Ge's 3d. Of the shifts in the first two groups, O's 12 were 0.50 eV (32.1%) off. As a test of the frozen core, HSE06's shifts between gas molecules were set against all-electron ΔSCF in PySCF: O 1s was, on average over 15 shifts, 0.02 eV (1%) off. In r²SCAN, a cell of twice the area moved six shifts in three clean stacks by up to 0.04 eV (4% of a shift of 1 eV), and a 4 × 4 mesh of k-points by up to 0.01. A shift between two layers includes this model's interface dipole. Its error can only be judged from the band offsets, which have the functional's own error too.", "conventions": "A shift is positive where the binding energy is higher, and counts from a layer's mean line in the clean stack: O 1s from that of the amorphous HfO₂. A mean line is that of the layer's regular inner atoms, with their mean initial state and the mean screening of up to three of them. A shift's initial-state part is that of the core's Kohn–Sham level in the ground state, and its final-state part is the rest, which comes from how the hole is screened. Each binding energy is calculated as a difference from the same line in a gas, and put on an absolute scale by the measured O 1s at 539.9 eV in H₂O (as given in Huang, J. Chem. Theory Comput., 20, 7990, 2024). A shift uses no measured value. The valence edge of InAs is its bulk's, at the layer's middle in the clean stack, in each functional's own bands, and a crystal's includes spin–orbit coupling. Its distance from this cell's last filled level is our DFT code's, with r²SCAN's for PBEsol. A measurement from the Fermi level is higher by that level's height over the edge. An IAO charge is an atom's charge in our DFT code's intrinsic atomic orbitals, in HSE06, without the hole. Atoms keep their numbers in the clean stack. A depth counts from the plane that divides two layers, which an interface's own atoms can lie on either side of. Interface 1 is the upper cation-terminated (001) face of InAs under HfO₂. Interface 2 is the lower cation-terminated (001) face of InAs under HfO₂.", "mean_lines": [{"line": "O 1s", "layer": "amorphous HfO₂", "inner_atoms": 50, "of_which_a_hole_counts_in_the_mean": 3, "shift_eV": "the zero", "O 1s binding energy from the valence edge of InAs, eV": {"HSE06": 529.81, "r²SCAN": 530.01, "PBEsol": 530.26}, "standard_deviation_of_their_initial_state_shifts_in_PBEsol_eV": 0.28, "slope_of_the_layer's_initial_state_shifts_along_z_in_PBEsol_eV_per_nm": -0.32, "part of the line that is screening by the other layers, in the continuum model, eV": -0.07}], "atoms_with_a_hole": [{"atom": "O90", "place": "at interface 1", "bonds_angstrom": {"Hf128": 2.048, "In82": 2.095, "In87": 2.128}, "bond_angles_degrees": [100, 123, 132], "iao_charge": -0.83, "O 1s shift, eV": {"HSE06": -0.48, "r²SCAN": -0.45, "PBEsol": -0.46}, "parts_of_PBEsol's_shift_eV": {"initial_state": 0.12, "final_state": -0.58}}, {"atom": "O93", "place": "0.7 Å into the amorphous HfO₂ from interface 1", "bonds_angstrom": {"Hf183": 2.046, "Hf172": 2.112, "In81": 2.16}, "bond_angles_degrees": [107, 114, 134], "iao_charge": -0.79, "O 1s shift, eV": {"HSE06": -0.49, "r²SCAN": -0.47, "PBEsol": -0.51}, "parts_of_PBEsol's_shift_eV": {"initial_state": -0.06, "final_state": -0.45}}, {"atom": "O186", "place": "1.6 Å into the amorphous HfO₂ from interface 1", "bonds_angstrom": {"Hf142": 2.135, "In83": 2.194, "Hf163": 2.208, "Hf172": 2.405}, "iao_charge": -0.81, "O 1s shift, eV": {"HSE06": 0.12, "r²SCAN": 0.11, "PBEsol": 0.07}, "parts_of_PBEsol's_shift_eV": {"initial_state": 0.52, "final_state": -0.45}}, {"atom": "O220", "place": "5.9 Å into the amorphous HfO₂ from interface 2", "bonds_angstrom": {"Hf140": 1.998, "Hf158": 2.07, "Hf118": 2.099}, "bond_angles_degrees": [105, 113, 130], "iao_charge": -0.75, "O 1s shift, eV": {"HSE06": 0.2, "r²SCAN": 0.2, "PBEsol": 0.17}, "parts_of_PBEsol's_shift_eV": {"initial_state": 0.14, "final_state": 0.03}}, {"atom": "O157", "place": "5.5 Å into the amorphous HfO₂ from interface 2", "bonds_angstrom": {"Hf158": 1.938, "Hf120": 2.041, "Hf141": 2.092}, "bond_angles_degrees": [102, 111, 138], "iao_charge": -0.7, "O 1s shift, eV": {"HSE06": -0.12, "r²SCAN": -0.11, "PBEsol": -0.09}, "parts_of_PBEsol's_shift_eV": {"initial_state": -0.16, "final_state": 0.07}}, {"atom": "O152", "place": "5.2 Å into the amorphous HfO₂ from interface 2", "bonds_angstrom": {"Hf148": 2.07, "Hf137": 2.147, "Hf141": 2.2, "Hf120": 2.53}, "iao_charge": -0.79, "O 1s shift, eV": {"HSE06": -0.43, "r²SCAN": -0.42, "PBEsol": -0.39}, "parts_of_PBEsol's_shift_eV": {"initial_state": -0.28, "final_state": -0.11}}, {"atom": "O132", "place": "3.3 Å into the amorphous HfO₂ from interface 2", "bonds_angstrom": {"Hf140": 2.109, "Hf115": 2.164, "Hf177": 2.225, "Hf146": 2.237}, "iao_charge": -0.78, "O 1s shift, eV": {"HSE06": 0.01, "r²SCAN": 0.0, "PBEsol": 0.02}, "parts_of_PBEsol's_shift_eV": {"initial_state": 0.09, "final_state": -0.07}}, {"atom": "O218", "place": "2.6 Å into the amorphous HfO₂ from interface 2", "bonds_angstrom": {"Hf120": 1.924, "Hf222": 2.011}, "bond_angles_degrees": [138], "iao_charge": -0.74, "O 1s shift, eV": {"HSE06": -0.89, "r²SCAN": -0.81, "PBEsol": -0.81}, "parts_of_PBEsol's_shift_eV": {"initial_state": -0.65, "final_state": -0.16}}, {"atom": "O211", "place": "1.7 Å into the amorphous HfO₂ from interface 2", "bonds_angstrom": {"Hf177": 1.996, "Hf146": 2.078, "Hf185": 2.108}, "bond_angles_degrees": [102, 106, 108], "iao_charge": -0.73, "O 1s shift, eV": {"HSE06": -0.4, "r²SCAN": -0.39, "PBEsol": -0.37}, "parts_of_PBEsol's_shift_eV": {"initial_state": -0.3, "final_state": -0.07}}, {"atom": "O184", "place": "1.3 Å into the amorphous HfO₂ from interface 2", "bonds_angstrom": {"Hf179": 1.953, "Hf188": 1.956}, "bond_angles_degrees": [132], "iao_charge": -0.74, "O 1s shift, eV": {"HSE06": -0.61, "r²SCAN": -0.56, "PBEsol": -0.57}, "parts_of_PBEsol's_shift_eV": {"initial_state": -0.36, "final_state": -0.21}}, {"atom": "O104", "place": "at interface 2", "bonds_angstrom": {"Hf222": 1.932, "In5": 2.024}, "bond_angles_degrees": [128], "iao_charge": -0.81, "O 1s shift, eV": {"HSE06": -1.51, "r²SCAN": -1.44, "PBEsol": -1.36}, "parts_of_PBEsol's_shift_eV": {"initial_state": -0.71, "final_state": -0.65}}, {"atom": "O103", "place": "0.3 Å into the InAs from interface 2", "bonds_angstrom": {"Hf216": 1.999, "In2": 2.182, "In1": 2.292}, "bond_angles_degrees": [101, 107, 130], "iao_charge": -0.82, "O 1s shift, eV": {"HSE06": -1.24, "r²SCAN": -1.19, "PBEsol": -1.14}, "parts_of_PBEsol's_shift_eV": {"initial_state": -0.39, "final_state": -0.75}}], "agreement_of_the_functionals_on_those_shifts": {"margin": 0.1, "all methods": {"on_each_atom's_sign": {"agree": 9, "disagree": 0, "too_close_to_tell": 3}, "on_each_pair's_order": {"agree": 57, "disagree": 0, "too_close_to_tell": 9}}, "r²SCAN against HSE06": {"on_each_atom's_sign": {"agree": 11, "disagree": 0, "too_close_to_tell": 1}, "on_each_pair's_order": {"agree": 58, "disagree": 0, "too_close_to_tell": 8}, "mean_difference": 0.0258, "mean_absolute_difference_as_percent_of_the_mean_size": 5.4, "mean_absolute_difference_in_changes_between_atoms_as_percent_of_their_mean_size": 5.8}, "PBEsol against HSE06": {"on_each_atom's_sign": {"agree": 9, "disagree": 0, "too_close_to_tell": 3}, "on_each_pair's_order": {"agree": 57, "disagree": 0, "too_close_to_tell": 9}, "mean_difference": 0.0333, "mean_absolute_difference_as_percent_of_the_mean_size": 9.2, "mean_absolute_difference_in_changes_between_atoms_as_percent_of_their_mean_size": 10.7}}, "PBEsol's initial-state shifts of all the O atoms, with no hole": [{"layer": "amorphous HfO₂", "bonded_to": "two Hf", "atoms": 4, "mean_eV": -0.47, "range_eV": [-0.65, -0.32]}, {"layer": "amorphous HfO₂", "bonded_to": "three Hf", "atoms": 48, "mean_eV": -0.11, "range_eV": [-0.57, 0.41]}, {"layer": "amorphous HfO₂", "bonded_to": "four Hf", "atoms": 18, "mean_eV": 0.24, "range_eV": [-0.28, 0.54]}, {"layer": "amorphous HfO₂", "bonded_to": "three Hf and one In", "atoms": 2, "mean_eV": 0.31, "range_eV": [0.1, 0.52]}, {"layer": "amorphous HfO₂", "bonded_to": "two Hf and one In", "atoms": 11, "mean_eV": -0.02, "range_eV": [-0.4, 0.26]}, {"layer": "amorphous HfO₂", "bonded_to": "one Hf and one In", "atoms": 2, "mean_eV": -0.62, "range_eV": [-0.71, -0.53]}, {"layer": "amorphous HfO₂", "bonded_to": "two In and one Hf", "atoms": 10, "mean_eV": -0.03, "range_eV": [-0.39, 0.31]}], "median minutes for one hole on 32 CPUs, with each functional starting from the last one's orbitals": {"PBEsol": 8.4, "r²SCAN": 8.9, "HSE06": 55.2}, "run_times": ["single points of the ground state in VASP, in PBEsol, then r²SCAN, then HSE06 (227 atoms): 5,226 s on 32 vCPUs (AMD EPYC).", "single points with a core hole in VASP, in PBEsol, then r²SCAN, then HSE06, 12 runs (227 atoms): 3,280 to 5,937 s each on 32 vCPUs (AMD EPYC, Intel Xeon)."]}